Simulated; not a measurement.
{"formula": "LaCuSi3", "space_group": "I4mm", "property": "electric field gradients and quadrupole couplings", "method": {"name": "r²SCAN", "program": "dft", "known_error": "In our tests on 74 crystals, 83 quadrupole couplings of various elements lay typically 10% from the measured ones, and within 25% four times in five, though small ones can be far off."}, "notes": ["The gradients are for atoms at rest. Vzz is the tensor's principal value of largest size. A coupling is the size of eQVzz/h, for the isotope's tabulated quadrupole moment Q (Stone, IAEA, INDC(NDS)-0833, 2021). A site's number counts its element's sites in the structure's order."], "caution": "Some of these results are doubtful; see the notes after them.", "structure": {"cell": {"a": 4.37, "c": 9.307}, "sites": [["La", "2a", 0, 0, 0], ["Cu", "2a", 0, 0, 0.3615], ["Si", "2a", 0, 0, 0.6202], ["Si", "4b", 0, 0.5, 0.2478]], "relaxed_in": "r²SCAN", "starting_structure": "a calculated one from the Alexandria database"}, "values": {"sites": {"La": {"Vzz_1e21_V_per_m2": -1.15, "asymmetry": 0.0, "isotope": "139La", "quadrupole_coupling_size_MHz": 5.72, "highest_NQR_line_MHz": 1.23}, "Cu": {"Vzz_1e21_V_per_m2": -0.74, "asymmetry": 0.0, "Vzz_axis": "along c (towards a neighbouring Si)", "isotope": "63Cu", "quadrupole_coupling_size_MHz": 3.95, "highest_NQR_line_MHz": 1.97}, "Si1": {"Vzz_1e21_V_per_m2": -2.19, "asymmetry": 0.0}, "Si2": {"Vzz_1e21_V_per_m2": -3.77, "asymmetry": 0.46}}}, "ground_state": {"method": "r²SCAN", "program": "dft", "energy_above_hull_meV_per_atom": 112, "magnetic_order": "none"}, "notes_on_the_results": {"notes": ["By Löwdin's projections, Cu's d orbitals hold 9.65 electrons, and dxy + dx²−y² − (dxz + dyz)/2 − dz² is −0.01, with z along the axis of Vzz. These counts move charge from anions to cations, so they compare only between sites with like neighbours, and to about 0.03 electron. A positive imbalance makes Vzz more positive, but uneven p orbitals, which aren't counted, often outweigh it.", "At La, Si1 and Si2, a coarser mesh of k-points may change the gradient by up to a quarter, or by 0.04 × 10²¹ V/m² where it is small."]}, "run_times": {"this_property": ["r²SCAN single point with electric field gradients, 2 runs (5 atoms): 32 s (2,025 k-points) and 72 s (4,500 k-points) on 4 vCPUs (Intel Xeon).", "r²SCAN single point (5 atoms, 972 k-points): 24 s on 4 vCPUs (Intel Xeon).", "Together these used 8.5 vCPU-minutes."]}}